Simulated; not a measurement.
{"formula": "AgB4O6F", "space_group": "C2", "property": "piezoelectric response", "method": {"name": "r²SCAN, from the Berry phases and stresses of strained cells, the Born charges and the vibrations at Γ, at 0 K", "program": "dft", "known_error": "In our tests of r²SCAN on three crystals like wurtzite, d₃₃ was 2 to 20% from the measured one, and a soft crystal's coefficients, or those whose electrons' and atoms' parts largely cancel, can be much further off."}, "notes": ["The coefficients are the independent ones of one domain, in Voigt's notation, with x along a and y in the plane of a and b. e is for a held strain, and d for a free crystal. Both change sign in the inverted crystal.", "The remaining notes are on the crystal's structure and ground state.", "r²SCAN puts Cu's and Ag's filled d levels too high, so such a compound's gap is typically 0.8 to 1.5 eV too narrow, and can close."], "caution": "Some of these results are doubtful; see the notes after them.", "values": {"largest_longitudinal_e_C_per_m2": 0.17, "largest_longitudinal_d_pC_per_N": 1.6, "largest_shear_d_pC_per_N": null, "size_of_hydrostatic_d_pC_per_N": 0.6, "largest_longitudinal_g_mV_m_per_N": 34.8, "largest_thickness_coupling_k2_percent": 0.4, "largest_shear_thickness_coupling_k2_percent": 0.8, "largest_clamped_film_e31f_C_per_m2": 0.19, "largest_harvesting_figure_GPa": 0.81, "e_C_per_m2": {"e14": -0.01, "e16": 0.05, "e21": 0.14, "e22": -0.17, "e23": 0.04, "e25": 0.02, "e34": -0.01, "e36": 0.09}, "d_pC_per_N": null, "elastic_constants_GPa": {"C11": 139, "C12": 45.0, "C13": 13.4, "C22": 167, "C23": 12.1, "C33": 31.8, "C44": 3.7, "C55": 4.6, "C66": 55.9, "C15": 9.6, "C25": 8.1, "C35": 1.4, "C46": 1.5}}, "structure": {"cell": {"a": 11.402, "b": 6.558, "c": 7.847, "beta": 109.31}, "sites": [["Ag", "4c", 0.1473, 0, 0.2229], ["B", "4c", 0.0604, 0.3124, 0.8246], ["B", "4c", 0.0968, 0.6654, 0.7868], ["B", "4c", 0.12, 0.5416, 0.2919], ["B", "4c", 0.1935, 0.0142, 0.8103], ["O", "4c", 0.0259, 0.7049, 0.2621], ["O", "4c", 0.0622, 0.3484, 0.2103], ["O", "4c", 0.0995, 0.1132, 0.8526], ["O", "4c", 0.1419, 0.468, 0.8283], ["O", "4c", 0.1873, 0.8058, 0.7982], ["O", "4c", 0.2127, 0.617, 0.2182], ["F", "4c", 0.1742, 0.5094, 0.4796]], "relaxed_in": "r²SCAN", "starting_structure": "a guess, made by putting other elements into another crystal's structure, and relaxing or resizing it with learned potentials"}, "ground_state": {"method": "r²SCAN", "program": "dft", "energy_above_hull_meV_per_atom": 1, "magnetic_order": "none"}, "notes_on_the_results": {"notes": ["Strain coefficients, for a free crystal, as calculated but too unsure to count: d₁₄ = −2.9, d₁₆ = 0.9, d₂₁ = 1.1, d₂₂ = −1.6, d₂₃ = 1.1, d₂₅ = 4.5, d₃₄ = −2.5 and d₃₆ = 1.6 pC/N.", "The longitudinal e is largest in size along b, at −0.17 C/m². Of that, +0.29 comes from the electrons with the atoms held, and −0.46 from the atoms' shifts, to which the vibration at 1245 cm⁻¹ (58% B and 42% O, by kinetic energy) gives −0.30.", "A plate's most nearly longitudinal thickness vibration has a coupling k² of up to 0.4%, with the plate's normal along b. Along it, the static permittivity with the cell held is 5.3, and the stiffness against stretching is 167 GPa. A shear thickness vibration's k² is up to 0.8%, with the normal along (x, y, z) = (0.41, 0.77, 0.49). Its motion is along (x, y, z) = (0.88, −0.47, 0.05), with an e of 0.13 C/m² in size and a stiffness at zero field of 42.7 GPa. The static permittivity along that normal is 5.1.", "In a film that its substrate holds in the plane, the transverse coefficient e₃₁,f, which is the charge on its faces for a stretch in the plane, is up to 0.19 C/m² in size, with the film's normal along b. With that normal, e₃₁,f is +0.19 C/m² for a stretch along (x, y, z) = (0.98, 0.00, 0.19), against +0.04 for one across that. Of the +0.19, −0.35 comes from the electrons with the atoms held, and +0.54 from the atoms' shifts, to which the vibration at 1245 cm⁻¹ (58% B and 42% O, by kinetic energy) gives +0.40. The harvesting figure e₃₁,f²/ε is up to 0.81 GPa, with the normal along b, where the film's relative permittivity is 5.3.", "The strain coefficients d are too unsure to count one by one, since together they would change by more than a quarter with C₁₁, C₂₂, … C₆₆ each 1 GPa stiffer and the vibrations stiffer by their likely error. Most of that change comes from the vibrations, the lowest of which is at 37 cm⁻¹. So stiffened, the largest shear coefficient would be 3.3 pC/N. The largest longitudinal d is less sensitive, and is 1.6 pC/N in size, with the field along b. A plate's largest voltage coefficient g is less sensitive, and is 34.8 mV m/N in size, with the field along b. The hydrostatic coefficient, which is the polarisation that an equal pressure on all sides gives, is less sensitive, and is 0.6 pC/N in size. For a field along the polar axis, in whichever sense gives the larger result, the least of the three principal strain coefficients is −1.6 pC/N.", "Those oversensitive figures came out as follows: the largest shear coefficient 4.5 pC/N."]}, "run_times": {"this_property": ["r²SCAN DFPT Γ-point phonons, permittivity and Born charges with their ground state (24 atoms, 30 k-points, further k-points of its own for the field's response): 52 s on 16 vCPUs (AMD EPYC).", "r²SCAN single point with Berry-phase polarisation, 5 runs (24 atoms, 4×4×4 k-mesh): 24 to 28 s each on 4 vCPUs (AMD EPYC), summing to 2.2 min.", "r²SCAN single point with Berry-phase polarisation, 4 runs (24 atoms, 4×4×4 k-mesh): 10 to 13 s each on 16 vCPUs (AMD EPYC), summing to 48 s.", "Together these used 36 vCPU-minutes."]}}